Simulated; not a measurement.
{"formula": "Ba3TiO5", "space_group": "I4/mcm", "property": "dielectric response", "method": {"name": "r²SCAN perturbation theory, at 0 K", "program": "dft", "known_error": "In our tests against measurements, in r²SCAN, electronic permittivities under 5, in transition metals' compounds, were typically 10% off (4 crystals)."}, "notes": ["The indices and the reflectance, at normal incidence, hold well below the gap and above the vibrations, and the polarisability is by Clausius and Mossotti's relation. A single permittivity is a mean over directions, and the single index and the reflectance follow from the mean electronic permittivity. The principal indices are listed lowest first, and the birefringence is their spread.", "Tensors have x along a and y in the plane of a and b, and a Born tensor is that of the atom at its site's listed position, with a row for each direction of the field. An element's sites are numbered in the structure's order.", "The listed frequencies are harmonic, at Γ and transverse, with each degenerate set given once, and a negative one is imaginary. Stability away from Γ wasn't calculated.", "The remaining notes are on the crystal's structure and ground state.", "In a wide-gap oxide of Ti, V, Nb, Ta, Mo or W, the gap in r²SCAN is typically 0 to 15% below the measured edge of absorption, by our tests."], "structure": {"cell": {"a": 7.31, "c": 11.894}, "sites": [["Ba", "4a", 0, 0, 0.25], ["Ba", "8h", 0.1799, 0.6799, 0], ["Ti", "4b", 0, 0.5, 0.25], ["O", "4c", 0, 0, 0], ["O", "16l", 0.1391, 0.6391, 0.3427]], "relaxed_in": "r²SCAN", "starting_structure": "a calculated one from the Materials Project"}, "values": {"static_permittivity": null, "electronic_permittivity": 3.9, "ionic_permittivity": null, "refractive_index": 1.98, "principal_refractive_indices": [1.968, 1.968, 1.989], "birefringence": 0.021, "reflectance_below_the_gap": 0.107, "electronic_polarisability_Å3_per_formula_unit": 18.6, "static_permittivity_tensor": null, "electronic_permittivity_tensor": [[3.87, 0, 0], [0, 3.87, 0], [0, 0, 3.96]], "born_charges_e": [{"site": "Ba1", "mean": 2.65, "tensor": [[2.67, 0, 0], [0, 2.67, 0], [0, 0, 2.61]]}, {"site": "Ba2", "mean": 2.79, "tensor": [[2.82, -0.05, 0], [-0.05, 2.82, 0], [0, 0, 2.73]]}, {"site": "Ti", "mean": 3.31, "tensor": [[3.04, 0, 0], [0, 3.04, 0], [0, 0, 3.84]]}, {"site": "O1", "mean": -2.66, "tensor": [[-2.79, 0.27, 0], [-0.27, -2.79, 0], [0, 0, -2.39]]}, {"site": "O2", "mean": -2.22, "tensor": [[-2.14, -0.48, -0.62], [-0.48, -2.14, -0.62], [-0.74, -0.74, -2.38]]}], "infrared_active_frequencies_cm-1": [-62, 71, 95, 114, 133, 158, 162, 234, 280, 328, 380, 706, 712], "permittivity_that_each_adds": null, "other_optical_frequencies_cm-1": [32, 62, 64, 85, 91, 99, 106, 106, 124, 133, 150, 173, 182, 199, 257, 268, 322, 340, 349, 380, 711, 713, 769, 771], "highest_polar_longitudinal_frequency_cm-1": 797}, "ground_state": {"method": "r²SCAN", "program": "dft", "energy_above_hull_meV_per_atom": 0, "magnetic_order": "none"}, "notes_on_the_results": {"notes": ["The static permittivity is too unsure to count as a result. A vibration at Γ is imaginary, at 62i cm⁻¹, so in r²SCAN the crystal would distort, unless zero-point motion or heat holds it. The ions' response holds only at a minimum. Moving the atoms along the vibration at 62i cm⁻¹ would lower the space group to I4cm. From the electrons and the real vibrations alone, the static permittivity would be 22.3 in the plane of a and b and 12.2 along c, with a mean of 18.9.", "The lowest optical vibration's kinetic energy is 53% Ba and 46% O, and the highest one's 100% O.", "By site, the lowest vibration's kinetic energy is 48% Ba1 and 43% O1.", "The structure's symmetry forbids piezoelectricity."]}, "run_times": {"this_property": ["r²SCAN DFPT Γ-point phonons, permittivity and Born charges with their ground state (18 atoms, 32 k-points, 64-point k-mesh for the field's response in a reduced basis): 2.9 min on 16 vCPUs (AMD EPYC)."]}}